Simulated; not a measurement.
{"formula": "MgPtIrO6", "space_group": "P-31c", "property": "electric field gradients and quadrupole couplings", "method": {"name": "r²SCAN", "program": "dft", "known_error": "These runs use the DFT code's usual PAW data, as the ground state did."}, "notes": ["The gradients are for atoms at rest. Vzz is the tensor's principal value of largest size. A coupling is the size of eQVzz/h, for the isotope's tabulated quadrupole moment Q (Stone, IAEA, INDC(NDS)-0833, 2021).", "Spin–orbit coupling is left out, which can move the gradients at and beside Pt and Ir. In our tests it moved some heavy elements' by next to nothing, and Bi's in Bi₂Se₃ by over half.", "The gradient at Ir depends on how its open d shell is filled, which spin–orbit coupling, left out here, can change. In our tests on four salts of Fe with nearly degenerate d orbitals, the splittings were mostly 1.6 to 3 times too large.", "The remaining notes are on the crystal's structure and ground state.", "The ground state's band edges weren't searched for again with spin–orbit coupling, so its gap with that may be too wide. The ground state's two gaps alone don't show whether spin–orbit coupling has inverted the bands.", "With spin–orbit coupling a gap in r²SCAN is usually too narrow, unless the bands are inverted, so it needn't be nearer the real one than the gap without.", "The magnetic orders were compared without spin–orbit coupling, which is strong on Ir, and can change which is lowest.", "r²SCAN can choose the wrong magnetic order, or give one to a crystal that really has none."], "caution": "The crystal's structure or ground state is in some doubt; see the notes after the results.", "values": {"sites": {"Mg": {"Vzz_1e21_V_per_m2": 0.156, "asymmetry": 0.63, "isotope": "25Mg", "quadrupole_coupling_size_MHz": 0.751, "highest_NQR_line_MHz": 0.211}, "Pt": {"Vzz_1e21_V_per_m2": null}, "Ir": {"Vzz_1e21_V_per_m2": 6.47, "asymmetry": 0.04, "Vzz_axis": "at 55° to its shortest bond (to O)", "isotope": "191Ir", "quadrupole_coupling_size_MHz": 128, "highest_NQR_line_MHz": 63.9}, "O": {"Vzz_1e21_V_per_m2": -9.31, "asymmetry": 0.62, "isotope": "17O", "quadrupole_coupling_size_MHz": 5.76, "highest_NQR_line_MHz": 1.63}}}, "structure": {"cell": {"a": 5.107, "c": 8.853}, "sites": [["Mg", "2b", 0, 0, 0], ["Pt", "2c", "1/3", "2/3", 0.25], ["Ir", "2d", "2/3", "1/3", 0.25], ["O", "12i", 0.009, 0.3536, 0.6313]], "relaxed_in": "r²SCAN", "starting_structure": "a calculated one from the Alexandria database"}, "ground_state": {"method": "r²SCAN", "program": "dft", "energy_above_hull_meV_per_atom": 75, "magnetic_order": "antiferromagnetic", "kind_of_order_is_decided_in_this_method": null}, "notes_on_the_results": {"notes": ["In 10²¹ V/m², Vzz comes out as −1.36 (asymmetry 0.38) at Pt. That isn't given as a value, since it's what is left of large parts that cancel, on which our codes have disagreed.", "By Löwdin's projections in the DFT code, Ir's d orbitals hold 6.62 electrons, and dxy + dx²−y² − (dxz + dyz)/2 − dz² is −0.04, with z along the axis of Vzz. These counts move charge from anions to cations, so they compare only between sites with like neighbours, and to about 0.03 electron. A positive imbalance makes Vzz more positive, but uneven p orbitals, which aren't counted, often outweigh it.", "The gradient at Ir is less sure than the known error says.", "The gradients are those of the magnetic state, whose order, uneven filling of the orbitals or slight distortion can give a site a gradient or an asymmetry that the structure's symmetry forbids. Where it makes a site's atoms differ, the largest is given. Vzz runs from −9.31 to −8.44 at O. An NQR line leaves out the hyperfine field of that order, which would split it.", "The remaining notes are on the crystal's structure and ground state.", "The magnetic order is undecided, since the states that were compared may fill their orbitals differently.", "In its magnetic order, a distortion strains the crystal by up to 0.3%, which is averaged out in the structure that is given.", "Without a U, the gap in r²SCAN of a compound with moments on an open d shell can be several times too narrow.", "We don't give a verdict on whether the magnetic order is decided, which is in doubt."]}, "run_times": {"this_property": ["r²SCAN single point with electric field gradients (36 atoms, 300 k-points, spin-polarised): 2.1 min on 16 vCPUs (Intel Xeon).", "r²SCAN single point (36 atoms, 300 k-points, spin-polarised): 98 s on 16 vCPUs (AMD EPYC).", "Together these used 60 vCPU-minutes."]}}